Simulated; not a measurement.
{"formula": "Mg2CdZnO4", "space_group": "I-42m", "property": "infrared spectrum", "method": {"name": "r²SCAN, from the harmonic vibrations at Γ and the Born charges", "program": "dft", "known_error": "In our tests of r²SCAN on 200 measured infrared and Raman lines of 41 crystals, half of the frequencies were within 1.6% and nine in ten within 7%, soft ones worst, but no intensity was compared with a measurement."}, "notes": ["By symmetry, the optical modes are 2A1 + 2B1, seen in Raman spectra alone; 4B2 + 6E, seen in both Raman and infrared spectra; and A2, seen in neither.", "Only a few kinds of bond are examined in naming a mode's motion, so it may also stretch others.", "The lines are at their harmonic, transverse frequencies. Stability away from Γ wasn't calculated. Intensities are areas, averaged over directions and for a mole of the formula as it's written. A relative one has the largest as 100, and is null where symmetry forbids the line. Brackets give the direction of the field that is absorbed. Only the main shares of the kinetic energy are given.", "The remaining notes are on the crystal's structure and ground state.", "The gap of an oxide of Zn, Cd, In or tetravalent Sn in r²SCAN is often half the real one."], "values": {"infrared_active_lines": 10, "strongest_line_cm-1": 409, "its_intensity_km_per_mol": 1554, "total_intensity_km_per_mol": 4048, "highest_polar_longitudinal_frequency_cm-1": 631, "lines": [{"frequency_cm-1": 130, "symmetry": "B2 (∥ c)", "relative_intensity": 0, "raman_active": true, "kinetic_energy": "Cd 49%, Zn 41%"}, {"frequency_cm-1": 145, "symmetry": "E (⊥ c)", "relative_intensity": 1, "raman_active": true, "kinetic_energy": "Cd 53%, Mg 21%, O 18%"}, {"frequency_cm-1": 187, "symmetry": "E (⊥ c)", "relative_intensity": 2, "raman_active": true, "kinetic_energy": "Zn 60%, Mg 23%, O 16%"}, {"frequency_cm-1": 271, "symmetry": "B1", "relative_intensity": null, "raman_active": true, "kinetic_energy": "Mg 77%, O 23%"}, {"frequency_cm-1": 319, "symmetry": "B2 (∥ c)", "relative_intensity": 9, "raman_active": true, "kinetic_energy": "Zn 32%, Mg 31%, O 26%"}, {"frequency_cm-1": 361, "symmetry": "E (⊥ c)", "relative_intensity": 2, "raman_active": true, "kinetic_energy": "Mg 62%, O 31%"}, {"frequency_cm-1": 409, "symmetry": "E (⊥ c)", "relative_intensity": 100, "raman_active": true, "kinetic_energy": "O 82%"}, {"frequency_cm-1": 456, "symmetry": "B2 (∥ c)", "relative_intensity": 65, "raman_active": true, "kinetic_energy": "O 56%, Mg 43%", "motion": "stretches Mg–O"}, {"frequency_cm-1": 485, "symmetry": "A1", "relative_intensity": null, "raman_active": true, "kinetic_energy": "O 100%"}, {"frequency_cm-1": 485, "symmetry": "E (⊥ c)", "relative_intensity": 15, "raman_active": true, "kinetic_energy": "O 66%, Mg 32%", "motion": "stretches Mg–O"}, {"frequency_cm-1": 489, "symmetry": "A2", "relative_intensity": null, "raman_active": false, "kinetic_energy": "O 100%", "motion": "stretches Mg–O"}, {"frequency_cm-1": 504, "symmetry": "B2 (∥ c)", "relative_intensity": 13, "raman_active": true, "kinetic_energy": "O 88%", "motion": "stretches Zn–O"}, {"frequency_cm-1": 518, "symmetry": "B1", "relative_intensity": null, "raman_active": true, "kinetic_energy": "O 77%, Mg 23%", "motion": "stretches Mg–O"}, {"frequency_cm-1": 523, "symmetry": "E (⊥ c)", "relative_intensity": 53, "raman_active": true, "kinetic_energy": "O 65%, Mg 35%", "motion": "stretches Mg–O"}, {"frequency_cm-1": 532, "symmetry": "A1", "relative_intensity": null, "raman_active": true, "kinetic_energy": "O 100%", "motion": "stretches Zn–O"}]}, "structure": {"cell": {"a": 4.707, "c": 9.241}, "sites": [["Mg", "4d", 0, 0.5, 0.25], ["Cd", "2a", 0, 0, 0], ["Zn", "2b", 0, 0, 0.5], ["O", "8i", 0.2304, 0.2304, 0.3649]], "relaxed_in": "r²SCAN", "starting_structure": "a calculated one from the Alexandria database"}, "ground_state": {"method": "r²SCAN", "program": "dft", "energy_above_hull_meV_per_atom": 99, "magnetic_order": "none"}, "notes_on_the_results": {"notes": ["The Born charges, as means over directions and each element's atoms, are 1.89 for Mg, 2.13 for Cd, 2.01 for Zn and −1.98 for O."]}, "run_times": {"this_property": ["r²SCAN DFPT Γ-point phonons, permittivity and Born charges with their ground state (8 atoms, 128 k-points, further k-points of its own for the field's response): 39 s on 4 vCPUs (AMD EPYC)."]}}